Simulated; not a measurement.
{"formula": "BaAg2Al4", "space_group": "Cmmm", "property": "plasma frequency and Fermi velocity", "method": {"name": "r²SCAN", "program": "The DFT code and BoltzTraP2 26.3.1", "known_error": "In our tests on 28 metals, its plasma frequencies missed the measured ones by 13% in the median and were mostly too high, most of all in the magnets Fe and FeSn, at 1.7 and 2.6 times the measured."}, "notes": ["BoltzTraP2 interpolated the bands from 4361 irreducible k-points. The sums over the Fermi surface are at 300 K, without spin–orbit coupling. The plasma frequency is Drude's, unscreened. All electrons are taken to have one mean free path λ, which isn't calculated. Correlations that make electrons heavier are left out."], "values": {"plasma_frequency_eV": 6.08, "rms_fermi_velocity_1e5_m_per_s": 9.11, "resistivity_times_mean_free_path_1e-16_ohm_m2": 12.9, "lowest_plasma_frequency_eV": 3.73, "highest_plasma_frequency_eV": 6.99, "resistivity_times_mean_free_path_along_best_axis_1e-16_ohm_m2": 10.0, "resistivity_times_mean_free_path_along_worst_axis_1e-16_ohm_m2": 27.9}, "structure": {"cell": {"a": 4.406, "b": 15.893, "c": 4.292}, "sites": [["Ba", "2a", 0, 0, 0], ["Ag", "4j", 0, 0.4049, 0.5], ["Al", "4i", 0, 0.306, 0], ["Al", "4j", 0, 0.1908, 0.5]], "relaxed_in": "r²SCAN", "starting_structure": "a calculated one from the Alexandria database"}, "ground_state": {"method": "r²SCAN", "program": "dft", "energy_above_hull_meV_per_atom": 100, "magnetic_order": "none"}, "notes_on_the_results": {"notes": ["The plasma frequency is 6.99 eV along a, 6.94 along c and 3.73 along b, with a root mean square of 6.08. On their own k-mesh, these sums have 0.37 states per eV and atom at the Fermi level.", "The resistivity times λ is 10.0 × 10⁻¹⁶ Ω m² along c, 10.3 along a and 27.9 along b, with a harmonic mean of 12.9."]}, "run_times": {"this_property": ["r²SCAN single point with band energies (7 atoms, 320 k-points, bands at 102 k-points): 21 s on 4 vCPUs (Intel Xeon).", "r²SCAN single point with band energies, 10 runs (7 atoms, 320 k-points): from 6 s (bands at 320 k-points) to 22 s (bands at 1,625 k-points) on 16 vCPUs (AMD EPYC), summing to 1.8 min.", "BoltzTraP2, band interpolation and Boltzmann transport, 4 runs (7 atoms, 5 bands): from 7 s (102 irreducible k-points) to 21 s (1,625 irreducible k-points) on 4 vCPUs (AMD EPYC), summing to 48 s.", "BoltzTraP2, band interpolation and Boltzmann transport (7 atoms, 5 bands, 4,361 irreducible k-points): 60 s on 32 vCPUs (Intel Xeon).", "Together these used 65 vCPU-minutes."]}}